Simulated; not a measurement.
{"formula": "KB5O7(OH)2", "space_group": "P2_1/c", "property": "Bader charges", "method": {"name": "r²SCAN, with Bader's analysis of the density", "program": "our DFT code", "known_error": "In our tests on over 100 crystals, our DFT code's and VASP's mean charges of an element differed by 0.01 e in the median, and by about 0.3 e at most, in perchlorates, where our DFT code's match a calculation with all the electrons."}, "notes": ["Sites are numbered by element in the order of the structure's list, and are given only where an element's atoms differ by 0.05 e or more.", "A Bader charge is not an oxidation state: in a salt it's usually smaller, and in an alloy it also counts how the atoms share the space.", "Our own script averages the atoms' charges, and gives any maximum of the density on a bond between two like atoms of a non-metal or metalloid to those atoms.", "The remaining notes are on the crystal's structure and ground state.", "The gap in r²SCAN is typically 20 to 30% too narrow, by our tests."], "structure": {"cell": {"a": 7.676, "b": 9.05, "c": 12.277, "beta": 119.14}, "sites": [["K", "4e", 0.1517, 0.0761, 0.2654], ["H", "4e", 0.1929, 0.0895, 0.027], ["H", "4e", 0.4492, 0.5778, 0.6444], ["B", "4e", 0.0191, 0.7482, 0.536], ["B", "4e", 0.2587, 0.5634, 0.0751], ["B", "4e", 0.2785, 0.7028, 0.2533], ["B", "4e", 0.38, 0.6491, 0.4727], ["B", "4e", 0.4545, 0.1577, 0.5719], ["O", "4e", 0.0869, 0.7324, 0.6601], ["O", "4e", 0.0989, 0.6467, 0.9906], ["O", "4e", 0.1324, 0.1665, 0.0532], ["O", "4e", 0.2505, 0.6311, 0.3505], ["O", "4e", 0.3154, 0.0466, 0.5208], ["O", "4e", 0.3516, 0.5912, 0.198], ["O", "4e", 0.3572, 0.5623, 0.5565], ["O", "4e", 0.4242, 0.6748, 0.805], ["O", "4e", 0.4685, 0.2467, 0.4842]], "relaxed_in": "r²SCAN", "starting_structure": "a measured one from the Crystallography Open Database"}, "values": {"mean_charges_e": {"K": 0.91, "H": 0.64, "B": 2.43, "O": -1.59}, "charges_of_unlike_sites_e": {"O1": -1.64, "O2": -1.64, "O3": -1.47, "O4": -1.63, "O5": -1.65, "O6": -1.63, "O7": -1.44, "O8": -1.63, "O9": -1.64}, "mean_basin_volumes_Å3": {"K": 21.0, "H": 2.1, "B": 1.4, "O": 16.3}}, "ground_state": {"method": "r²SCAN", "program": "our DFT code", "energy_above_hull_meV_per_atom": 0, "magnetic_order": "none"}, "notes_on_the_results": {"notes": ["The basins leave out 4% of the cell, where the density is under 0.001 electrons per bohr³."]}, "run_times": {"this_property": ["Our DFT code, r²SCAN single point with Bader charges (68 atoms, 60 k-points): 42 s on 16 vCPUs (AMD EPYC)."]}}